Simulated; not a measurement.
{"formula": "Y2O3", "space_group": "Ia-3", "property": "point defect", "of": {"defect": "Sr on Y's site", "site": ["Y", "8a", 0, 0, 0]}, "method": {"name": "DD-RSH-CAM supercell at one k-point, with the atoms relaxed from where r²SCAN left them after a search in PBEsol, and corrected for its size, with r²SCAN's changes of energy in a larger supercell of 160 atoms", "program": "VASP 6.6.1, with our DFT code for the band gap and the permittivities, and pydefect 0.10.1 for the correction", "known_error": "Four deep acceptors' levels were 0.4 to 1.2 eV deeper than measured; those tests had no larger supercell and no relaxation in the hybrid. This method failed a later check on impurities of many sorts, though it would have passed without the cases in Ge. It missed 6 of 24 measured levels, and we allowed at most a fifth. With each missed one put at a band edge, it was off by 19% of the gap on average, and a guess of mid-gap by 28%. That leaves out 82 more, which it hadn't settled or hadn't been run for. Of the 17 in hosts other than Ge it missed 3, and was off by 14%, against that guess's 25%."}, "notes": ["VASP then relaxed the perfect cell and three of the defect's structures in DD-RSH-CAM, on the same lattice. The perfect cell's atoms moved by up to 0.02 Å, which gained 0.07 eV, and the defect's structures were given the same moves beforehand. The valence-band top is the perfect cell's highest level, moved by r²SCAN's step from its k-point to the true top, and the gap of 7.1 eV is DD-RSH-CAM's by our DFT code. DD-RSH-CAM's share of exact exchange falls from 100% at short range to 27% at long range, which is the inverse of the crystal's electronic permittivity, and is half way between at 0.3 Å.", "This Sr has no valence electron left to give once the defect's charge is −1, so at +1 the further holes are on the host's atoms. Only the nearest neighbours are listed, so longer bonds may be left out. An element's sites are numbered in the order in which the structure lists them.", "The remaining notes are on the crystal's structure and ground state.", "The gap in r²SCAN is typically 20 to 30% too narrow, by our tests."], "caution": "Some of these results are doubtful; see the notes after them.", "structure": {"cell": {"a": 10.61}, "sites": [["Y", "8a", 0, 0, 0], ["Y", "24d", 0.2826, 0, 0.25], ["O", "48e", 0.0983, 0.1408, 0.6299]], "relaxed_in": "r²SCAN", "starting_structure": "a measured one from the Crystallography Open Database"}, "values": {"host_band_gap_eV": 7.05, "stable_charges": [1, 0, -1], "further_charges_may_be_stable": true, "transition_levels": [{"charges": "+1/0", "above_valence_band_eV": 1.06, "below_conduction_band_eV": 6.0}, {"charges": "0/-1", "above_valence_band_eV": 1.94, "below_conduction_band_eV": 5.12}], "capture_of_a_carrier": {"charge_before": 0, "captures": "electron", "zero_phonon_line_eV": 5.12, "relaxation_energy_eV": 1.39, "mean_phonon_energy_meV": 48, "huang_rhys_factor": 29.0, "classical_barrier_to_nonradiative_capture_eV": 2.52, "emission_peak_if_radiative_eV": 3.73, "emission_width_at_300_K_eV": 0.71}}, "ground_state": {"method": "r²SCAN", "program": "our DFT code", "energy_above_hull_meV_per_atom": 0, "magnetic_order": "none"}, "notes_on_the_results": {"notes": ["Charges from +1 to −1 were calculated, in a supercell of 80 atoms whose images lie 10.6 Å apart. There, at one mean-value k-point, away from Γ, VASP relaxed 44 defect structures with PBEsol, and then, with r²SCAN, the best at each charge that the defect held. A relaxation stops, often at its first step in the second functional, once it is predicted to gain under 4 meV more in the first or 8 meV in the second, and that gain is counted. One that runs out of steps may have up to 50 meV left. The size correction (after Kumagai and Oba) uses a static permittivity of 12.8. Each of two sites of Y had its own search through the charges. The numbers here are for the site Y1, on which the defect costs least in r²SCAN, to within 0.05 eV, at a charge of 0.", "With r²SCAN, VASP also relaxed the states that are stable or nearly so in a larger supercell, of 160 atoms whose images lie 15.0 Å apart, and corrected them likewise. That changed their energies by +0.01 eV at 0 and 0.00 eV at −1. DD-RSH-CAM wasn't run in that cell, and its energies at those charges are given the same changes.", "As the Fermi level rises through the gap, the defect's charge goes from +1 to 0, then −1. (+1/0) lies 1.06 eV above the valence-band top and 6.00 eV below the conduction-band bottom. (0/−1) lies 1.94 eV above the valence-band top and 5.12 eV below the conduction-band bottom.", "Counting from the valence-band top, the study from r²SCAN's energies, in HSE06's gap of 5.7 eV, has (0/−1) at 1.03 eV. That puts (0/−1) 4.62 eV below HSE06's conduction-band bottom. That study's energy at a charge of 0 isn't plain r²SCAN's, whose self-interaction tends to spread a carrier. The trapped hole's energy is taken from its orbital, as calculated in the same structure without that carrier.", "At a charge of −1, it has 6 O at 2.47 Å, where Y had 6 O at 2.28 Å. At a charge of 0, with one unpaired electron and 80% of the atoms' spin on one O, it has 6 O at 2.40 to 2.60 Å, where Y had 6 O at 2.28 Å. At a charge of +1, it has 6 O at 2.35 to 2.52 Å, where Y had 6 O at 2.28 Å, and lies 0.4 Å off the site, and one O atom has moved 1.5 Å off its site, and two O have formed a bond of 1.48 Å.", "The defect's own relaxation in DD-RSH-CAM gained 0.08 eV at +1, 0.08 eV at 0 and 0.01 eV at −1. With self-interaction taken out, the study in r²SCAN traps a hole 1.03 eV from the valence-band top, at a charge of 0. Methods can differ by half an eV or more on such a carrier, even on one structure.", "At a charge of 0 the defect can capture an electron from the conduction-band bottom, which frees 5.12 eV. The atoms then move, by 3.0 amu^½ Å in mass-weighted distance, and give 1.39 eV to phonons, so the emission peaks at 3.73 eV. Of that relaxation, 0.35 eV is the correction for the cell's size, mostly for the ions' polarisation beyond it. The motion and its forces are only those within the cell. By the forces that set off that motion, the phonons' mean energy is 48 meV, and so the Huang–Rhys factor is 29. That makes the band 0.61 eV wide at half its height in the cold, and 0.71 eV at 300 K. The two states' parabolas cross 2.5 eV up, which is the classical barrier to capture without light. Any error in DD-RSH-CAM's gap passes into these energies. Stiff modes rule the phonons' mean energy, so the Huang–Rhys factor is a lower bound. This hybrid's light wasn't checked against measurement.", "The levels on the other site are only for information, and are from r²SCAN's energies in the first supercell, counted from HSE06's valence-band top. On Y2 it costs 0.11 eV more in mid-gap, and has (+1/0) unsettled at 0.22 eV; (0/−1) at 1.07 eV.", "No starting structure put a second hole into the first one's distortion, so a state with two may lie lower than any here, which would deepen its level or add one.", "In the study in r²SCAN, the last hole at a charge of +1 is bound hardly more deeply, if at all, than one that traps itself in the perfect crystal, which gains 0.51 eV with its self-interaction avoided. So it may belong or pass to the host, and that charge may not be stable. In our tests on nine oxides of Zn, Cd or main-group metals, DD-RSH-CAM's gap was always wider than the measured one, by 0.7 eV on average. So this gap may be too wide, and levels may lie nearer one edge or both than is given.", "The functionals r²SCAN, HSE06 and DD-RSH-CAM agree that this defect can turn negative (an acceptor level), but not on whether it can also turn positive (a donor level): in r²SCAN it is stable at a charge of 0 and −1; in HSE06 and DD-RSH-CAM at +1, 0 and −1. A level counts here however deep it is, and needn't dope the crystal. Further charges may be stable in each. Of the levels that can be compared, (0/−1) differs most: r²SCAN, HSE06 and DD-RSH-CAM put it 18%, 12% and 28% of the way up their gaps, and differ by 16% of the gap. These results aren't independent: each hybrid starts from r²SCAN's structures and spins and tries no other charge, and r²SCAN takes HSE06's band edges.", "Across a series of dopants on Y's site in this crystal, r²SCAN, HSE06 and DD-RSH-CAM mostly agree on the trend of the levels that all three give as values. Among 10 dopants, 11 pairs of those levels have the same charges and lie at least 5% of the gap apart in some functional, and all three put 9 of these pairs in the same order. That leaves out any level that one of them doesn't settle, on which they may agree less. On whether a dopant can turn positive, negative, both or neither anywhere in the gap, they agree for 6 of the 8 whose stable charges all three give.", "The remaining notes are on the crystal's structure and ground state.", "Only estimates put some other structures of this formula higher, so one may still be lower. They rest partly on a stored DFT result in ABINIT's r²SCAN, shifted by a fit to the scale of our DFT code's r²SCAN, and partly on structures that a learned potential relaxed, and DFT didn't."]}, "run_times": {"this_property": ["Our DFT code, r²SCAN DFPT permittivity and Born charges with their ground state (40 atoms, 3×3×3 k-mesh, further k-points of its own for the field's response): 73 s on 4 vCPUs (AMD EPYC 9R45).", "Our DFT code, RPA@r²SCAN dielectric matrix at one q-point with its ground state (40 atoms, 1 k-point, 2,492 empty bands, 100 eV screening cutoff): 53 s on 16 vCPUs (AMD EPYC).", "Our DFT code, DD-RSH-CAM single point (40 atoms, 2×2×2 k-mesh): 71 s on 16 vCPUs (AMD EPYC).", "Our DFT code, DD-RSH-CAM's screened stand-in single point with band energies (40 atoms, 2×2×2 k-mesh, bands at 2 k-points): 2.0 min on 16 vCPUs (AMD EPYC).", "Our DFT code, r²SCAN single point (40 atoms, 3×3×3 k-mesh): 11 s on 4 vCPUs (Intel Xeon 6975P-C).", "Our DFT code, HSE06 single point with band energies (40 atoms, 2×2×2 k-mesh, bands at 2 k-points): 1.7 min on 16 vCPUs (AMD EPYC).", "Our DFT code, r²SCAN single point with band energies (40 atoms, 32 k-points, bands at 4 k-points): 79 s on 4 vCPUs (AMD EPYC 7R43).", "Our DFT code, r²SCAN DFPT Γ-point phonons, permittivity and Born charges with their ground state (40 atoms, 3×3×3 k-mesh, further k-points of its own for the field's response): 6 s on one H100 GPU.", "pydefect, finite-size charge corrections, 63 runs: 2 to 5 s each on 4 vCPUs, summing to 2.6 min.", "Its runs, timed or not, include those on the perfect crystal, and the semilocal search for the defect's structures."]}}